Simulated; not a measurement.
{"formula": "TaFeB2", "space_group": "Pnma", "property": "relaxed structure and formation energy", "method": {"name": "r²SCAN", "program": "dft", "known_error": "On magnetic metals in our tests, it missed measured formation enthalpies by 0.08 eV per atom and volumes by 2% on average. Its competing phases and elements may have used any of our builds. Put on one zero, their energies agreed within 0.13 meV per atom in nine of ten, but about one magnetic run in fifty ended in another state."}, "notes": ["A learned potential took the relaxation's first steps, and DFT finished it. No distortion of lower symmetry was looked for, except any that an order of spins or orbitals brings, so the crystal may be unstable against one.", "The values with spin–orbit coupling rest on a further run, with no atom moved and the spins started along c. All the others leave it out.", "The hull is built from a list of measured and predicted phases of these elements, in the same method. Most of those were relaxed by a learned potential and then loosely by DFT, which in a few left the potential's cell as it was.", "In our tests the cohesive energies of 22 transition metals missed by 0.4 eV per atom on average, and a compound carries its elements' errors in proportion.", "The states at the Fermi level are averaged over about 0.1 eV.", "A label such as B1 counts that element's sites, in the structure's order.", "The formation energy is relative to bcc Ta, ferromagnetic bcc Fe and α-rhombohedral B.", "Our list of phases has no other structure of this formula, so none was compared.", "r²SCAN puts the magnetic metals Cr, Fe and Co too low in energy beside many of their compounds, so one that has been made can seem unstable, most of all where that element is among its competing phases. In our tests, the formation energies of CoSb, Co₂P, Zr₂Co, HfCo₂, FeGe, FeSi and Cr₃Si lay about 0.1 to 0.2 eV per atom above measured ones, but those of Pt's alloys with Cr or Fe (CrPt₃, FePt, FePt₃ and Fe₃Pt) lay about as far below.", "r²SCAN can give a metal moments that are too large, or that the real one lacks, and can choose the wrong order."], "values": {"formation_energy_eV_per_atom": -0.593, "energy_above_hull_meV_per_atom": 0, "cohesive_energy_eV_per_atom": 6.84, "band_gap_eV": 0.0, "states_at_fermi_level_per_eV_per_atom": 0.18, "unenhanced_sommerfeld_coefficient_mJ_per_K2_per_mol_of_atoms": 0.43, "density_g_per_cm3": 11.08, "volume_Å3_per_atom": 9.68, "magnetic_order": "antiferromagnetic", "kind_of_order_is_decided_in_this_method": true, "net_moment_μB_per_formula_unit": 0.0, "formation_energy_with_spin_orbit_eV_per_atom": -0.591, "band_gap_with_spin_orbit_eV": 0.0, "states_at_fermi_level_with_spin_orbit_per_eV_per_atom": 0.19, "dimensions_of_bonding": 3, "is_polar": false, "nearest_neighbours_Å": {"B–B": 1.79, "Fe–B": 2.07, "Ta–B": 2.41}, "neighbours": {"Ta": "9 B at 2.41 to 2.54 Å, 5 Fe (2 at 2.72, 2 at 2.76 and 1 at 2.96 Å) and 4 Ta (2 at 3.06 and 2 at 3.17 Å)", "Fe": "5 B at 2.07 to 2.21 Å, 2 Fe at 2.37 Å and 5 Ta (2 at 2.72, 2 at 2.76 and 1 at 2.96 Å)", "B1": "2 B at 1.79 Å (117° apart), 2 Fe at 2.07 and 2.10 Å and 5 Ta (2 at 2.41, 1 at 2.51 and 2 at 2.54 Å)", "B2": "2 B at 1.79 Å (117° apart), 3 Fe (2 at 2.15 and 1 at 2.21 Å) and 4 Ta (3 at 2.42 and 1 at 2.49 Å)"}, "lowest_mixture_of_other_formulas": [{"formula": "Ta3B4", "space_group": "Immm", "share_of_atoms": 0.492, "formation_energy_eV_per_atom": -0.827, "structure_is_from": "the Materials Project"}, {"formula": "Fe2B", "space_group": "I4/mcm", "share_of_atoms": 0.375, "formation_energy_eV_per_atom": -0.243, "structure_is_from": "the Materials Project"}, {"formula": "Ta5B12", "space_group": "R-3m", "share_of_atoms": 0.133, "formation_energy_eV_per_atom": -0.711, "structure_is_from": "our own calculations"}], "energy_above_that_mixture_meV_per_atom": -1}, "structure": {"cell": {"a": 6.132, "b": 3.062, "c": 8.246}, "sites": [["Ta", "4c", 0.1368, 0.25, 0.1343], ["Fe", "4c", 0.4909, 0.25, 0.8902], ["B", "4c", 0.1633, 0.25, 0.8305], ["B", "4c", 0.25, 0.25, 0.4239]], "relaxed_in": "r²SCAN", "before_relaxation": {"source": "a calculated one from the Open Quantum Materials Database", "space_group": "Pnma", "cell": {"a": 6.075, "b": 3.072, "c": 8.259}, "sites": [["Ta", "4c", 0.1361, 0.25, 0.1309], ["Fe", "4c", 0.4922, 0.25, 0.8879], ["B", "4c", 0.1642, 0.25, 0.8283], ["B", "4c", 0.2399, 0.25, 0.423]]}}, "notes_on_the_results": {"notes": ["The relaxed crystal is itself among the listed phases, one built by analogy with a form of TaNiB₂.", "It has no gap, as the valence and conduction bands overlap, by at least 0.55 eV.", "With spin–orbit coupling it has no gap, as the valence and conduction bands overlap by at least 0.50 eV. Without it there is none, as they overlap by at least 0.55 eV. The two overlaps come from different k-points, so a change in them needn't all be the coupling's."]}, "run_times": {"relaxation_and_ground_state": ["The learned potential PET-OMat, first guess at the structure, which DFT may not use (16 atoms): 10 s on 4 vCPUs (AMD EPYC).", "r²SCAN single point, 5 runs (16 atoms): from 10 s (192 k-points, light settings) to 25 s (192 k-points, spin-polarised, light settings) on 4 vCPUs (AMD EPYC), summing to 88 s.", "r²SCAN single point, 19 runs (spin-polarised): from 6 s (16 atoms, 240 k-points, light settings) to 23 s (16 atoms, 528 k-points) on 16 vCPUs (AMD EPYC), summing to 4.5 min.", "r²SCAN relaxation, 3 runs (16 atoms, 270 k-points, spin-polarised): from 13 s to 27 s (both of those: 7 steps) on 16 vCPUs (AMD EPYC), summing to 59 s.", "r²SCAN single point with band energies, 3 runs (16 atoms, 528 k-points, spin-polarised): from 18 s (bands at 15 k-points) to 32 s (bands at 373 k-points) on 16 vCPUs (AMD EPYC), summing to 72 s.", "r²SCAN single point with density of states (16 atoms, 180 k-points, 1,440-point k-mesh for the density of states, spin-polarised): 17 s on 16 vCPUs (AMD EPYC).", "r²SCAN+SOC single point with density of states (16 atoms, 180 k-points, 1,440-point k-mesh for the density of states): 88 s on 16 vCPUs (AMD EPYC).", "r²SCAN+SOC single point with band energies (16 atoms, 180 k-points, bands at 20 k-points): 34 s on 16 vCPUs (AMD EPYC).", "Together these used 2.5 vCPU-hours."]}}